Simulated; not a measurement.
{"fragment": "SiH2Cl", "formula": "SiH2Cl", "covered_by": "CH2CHCH2*, 7 in the cell, or 6.3 a nm²", "face": "CoSi₂(111)", "about": "Part of a network of reactions for the thermal atomic layer deposition of CoSi2 on itself. The slab was cut from the crystal at rev-vdW-DF2's lattice (a = 5.349 Å), and is 10.7 Å thick, with its lowest 50% of atoms held and Si outermost. In rev-vdW-DF2 it had the lowest surface energy of 18 endings of 9 low-index faces that aren't polar, each in its smallest cell, at chemical potentials midway between those of the film's equilibria with its two neighbouring solids. In rev-vdW-DF2's tests of this slab with Cl, CO and an adatom, a finer k-mesh than the energies' moved an energy of adsorption by up to 0.02 eV (1.6%), a wider cell (where the site was the same) by 0.01 eV (1.2%), and more held layers by 0.09 eV (7.5%), where the percentages are of those energies' mean size.", "method": "Plane-wave PAW DFT in our DFT code. rev-vdW-DF2 made the structures and vibrations, from starts that learned potentials proposed, and r²SCAN+rVV10, optB88-vdW and RPBE are single points on those structures. optB88-vdW is close kin to rev-vdW-DF2, so their agreement shows little. RPBE has no dispersion, so it binds large fragments too weakly, to the slab and to each other. A star marks what is adsorbed. Energies are electronic, with no zero-point energy unless they say so. PET-MAD ran with D3 dispersion. The slab is Co36Si72, with its lowest 54 atoms held, in a cell of 1.12 nm² by 30 Å, with a dipole correction. Its k-mesh is 2×2 shifted for structures and 3×3 shifted for energies, which are extrapolated from a Gaussian smearing of 0.2 eV. Each energy had a search for lower electronic states. rev-vdW-DF2's also tested for a magnet, and the other methods have spin only where it found one. In a bond or a structure the slab's atoms are marked (s) and the layer's (l), and z is from the slab's highest atom under the layer alone. Atoms count as bonded within 1.22 times the sum of their covalent radii plus 0.1 Å, and hollows of different stacking aren't told apart. Wavenumbers are with the slab held still, so by the reduced mass the stretch of a bond to one of its atoms is too low, by up to about half where that atom is much the lighter. The layer is held still too, so the stretch of a heavy atom's bond to one of its light atoms can be several times too low. The layer's copies are spectators, and whatever the equation names is added to them. Every structure has that same count, which stay whole on the slab but are arranged anew, and its energy is taken against the layer alone, as its own search arranged it, which needn't be the lowest way. What is added can squeeze the spectators into the rest of a small cell, which can cost more than on a wide face at this coverage. Only a metal atom that is added, bare or in a complex, may bond to spectators, and not if one of its ligands is their like. Any other bond to one counts as another species, and so as another step. Whether such a layer would form, or last at a process's temperature, isn't tested here.", "the_layer_alone_in_rev-vdW-DF2": {"copies_by_their_bonds": {"C to 1 Si": 5, "C to 1 Co; C to 1 Si (×2)": 2}, "it_rebuilds_the_face": "It moves atoms of the slab by up to about 0.9 Å."}, "known_errors": ["Against 9 binding energies of H, O and small molecules on Ru, Rh and Ir, derived from measurements, the mean absolute error was 0.33 eV (29% of the mean size) in rev-vdW-DF2, 0.49 (43%) in r²SCAN+rVV10, 0.33 (29%) in optB88-vdW and 0.29 (25%) in RPBE. In rev-vdW-DF2, all of them were too strong. RPBE's error is mostly that of NH₃ and two alkanes, which it binds too weakly or not at all. In rev-vdW-DF2, 7 differences between them of over 0.2 eV (0.61 on average) were 25% off, and 100% had the right sign. So rev-vdW-DF2 missed our pass mark (0.2 eV and 25%, with differences under 50% off and 85% right in sign). Trends between faces are barely tested. No measured case had a halogen, a precursor or a large ligand, or was on Mo or a compound.", "That check is of clean faces. Among spectators only two values were checked, water's binding among O on Ru and CO's barrier to burning among O on Rh (with 0.44 of a layer, against the measured 0.5), and the mean absolute error was 0.18 eV (20% of the mean size) in rev-vdW-DF2, 0.33 (37%) in r²SCAN+rVV10, 0.18 (21%) in optB88-vdW and 0.27 (30%) in RPBE. These are too few for a pass.", "A lower arrangement may exist. A fragment that is no step's reactant has seldom had such a start.", "Of 161 random states and tops on covered faces, a search twice as long from another seed found one lower by over 0.1 eV for 29 (18%), by 1.12 eV at most, and only a higher one for 25. It found one for 1 of the 2 that had none.", "In 14 random cases with no spin in the narrower cells, VASP's r²SCAN+rVV10 gave the saddles' heights over their two ends within 0.008 eV of this program's on average (1.0% of their mean size), and 0.04 eV at worst."], "search": "The learned potential PET-MAD relaxed 121 starts, and then 64 changes to the lowest. Some were set aside, as two spectators came within bonding distance (37 starts); it bonded to a spectator (24 starts); a spectator broke up (13 starts); a spectator rose out of contact with the slab (9 starts); one of the slab's atoms left its site (2 starts); it broke up (1 start). Another learned potential relaxed the lowest again. DFT relaxed 4 of the proposed structures.", "reaction": "SiH4(g) + HCl(g) → SiH2Cl* + 1.5 H2(g)", "its_energy_eV": {"covered": {"rev-vdW-DF2": -0.35, "r²SCAN+rVV10": -0.34, "optB88-vdW": -0.51, "RPBE": 0.64, "range": "1.15 eV, 250% of their mean size (0.17 eV without RPBE)", "signs": "differ, but only by RPBE's"}, "clean": {"rev-vdW-DF2": -1.74, "r²SCAN+rVV10": -1.89, "optB88-vdW": -1.72, "RPBE": -1.1}}, "rise_from_the_clean_face_eV": {"rev-vdW-DF2": 1.39, "r²SCAN+rVV10": 1.56, "optB88-vdW": 1.21, "RPBE": 1.74, "range": "0.53 eV, 36% of their mean size (0.35 eV without RPBE)", "signs": "agree"}, "in_rev-vdW-DF2": {"bonded": "Si to 1 Co and 1 Si; H to 1 Si", "bonded_on_the_clean_face": "Si to 1 Co and 1 Si", "bonds_to_the_slab_Å": {"Si1–Co(s)": [2.21], "Si1–Si(s)": [2.44], "H3–Si(s)": [1.62]}, "own_bonds_Å": {"Si1–H2": 1.49, "Si1–H3": 1.77, "Si1–Cl4": 2.13}, "bader_charge_e": -0.37, "bader_charges_e": {"Si1": 1.65, "H2": -0.6, "H3": -0.69, "Cl4": -0.73}, "work_function_eV": {"the_layer_alone": 4.17, "with_it": 4.31}, "wavenumbers_cm-1": "101 122 151 241 291 475 554 752 788 1046 1571 2181", "to_the_nearest_spectators_Å": ["H3–H(l) 2.14", "H3–H(l) 2.19", "H2–C(l) 2.25"], "structure_Å": "Si1 0.00 0.00 1.68; H2 0.31 -1.37 2.17; H3 -1.65 -0.58 1.42; Cl4 -0.65 0.88 3.50; Co(s) 0.52 0.67 -0.37; Si(s) -1.52 -0.45 -0.19; H(l) -3.72 -0.86 1.87; H(l) -2.02 -2.71 1.74; C(l) 0.37 -3.43 3.05"}, "notes_on_the_results": {"doubts": ["SiH2Cl*, with the layer, moves an atom of the slab by about 0.85 Å, so it doesn't simply lie on the face as that was cut."]}, "run_times": ["a search for a fragment's layers with the learned potential PET-MAD (196 atoms): 9,457 s on 16 vCPUs (AMD EPYC).", "anneals by molecular dynamics, and relaxations with a learned potential, and not DFT (164 atoms): 122 s on one shared H100.", "relaxations with a learned potential, and not DFT, 2 runs (164 to 168 atoms): 2 s each on one shared H100.", "rev-vdW-DF2 relaxation of a slab in our DFT code, 9 runs (164 to 168 atoms): 166 to 1,028 s each on 16 vCPUs (AMD EPYC, Intel Xeon).", "rev-vdW-DF2 single point on a slab in our DFT code, with a search for lower electronic states, 3 runs (164 to 168 atoms): 62 to 749 s each on 16 vCPUs (AMD EPYC, Intel Xeon).", "a search for a fragment's poses with the learned potential PET-MAD (112 atoms): 211 s on 16 vCPUs (AMD EPYC).", "a search for a fragment's poses among spectators with the learned potential PET-MAD (168 atoms): 2,595 s on 16 vCPUs (Intel Xeon).", "r²SCAN+rVV10 single point on a slab in our DFT code, with a search for lower electronic states, 2 runs (164 to 168 atoms): 269 to 289 s each on 16 vCPUs (AMD EPYC).", "optB88-vdW single point on a slab in our DFT code, with a search for lower electronic states, 2 runs (164 to 168 atoms): 89 to 96 s each on 16 vCPUs (AMD EPYC).", "RPBE single point on a slab in our DFT code, with a search for lower electronic states, 2 runs (164 to 168 atoms): 72 to 115 s each on 16 vCPUs (AMD EPYC).", "rev-vdW-DF2 force constants of an adsorbate by finite differences in our DFT code (168 atoms): 907 s on 16 vCPUs (Intel Xeon)."]}